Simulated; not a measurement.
{"molecule": "Mo(NtBu)Br", "what": "The cross section and rate for the ionisation of bromo(tert-butylimido)molybdenum by electrons, with its polarisability, in the gas", "formula": "C4H9BrMoN", "ligands": {"NtBu": "tert-butylimido"}, "about": "Each species is calculated as one molecule in vacuum, in its lowest form found. Molecules are chosen to fill series, and some have never been made.", "series": ["The ions of M(NtBu)Br, in the gas", "The ions of Mo(NtBu)X, in the gas", "The ions of Mo(NtBu)ₙBr, in the gas", "The ions of Mo(NtBu)Brₙ, in the gas"], "method": {"structure": "The lowest form found of the neutral, a quartet, from starts that the learned potential OrbMol-v2 proposed. It was relaxed in ωB97X-D3(BJ), in PySCF.", "cross_section": "The binary-encounter-Bethe (BEB) model of Kim and Rudd (Phys. Rev. A 50, 3954), a formula with no fitted constant, on the binding and kinetic energies of Hartree–Fock orbitals from PySCF 2.15.1. Those are in def2-TZVP. The level with the largest share (95%) of the orbital that ωB97X-D3(BJ)'s ion lacks is moved to ωB97M-V's vertical ionisation energy, as is any that lies above that, and the others keep Hartree–Fock's energies, which are often too deep. The rates depend strongly on those levels, so they're rougher than the peak. It's the total over all the ions that a collision gives, but leaves out excitation followed by autoionisation. Orbitals of like energies are listed together. Atoms beyond Ne have that basis uncontracted, and SBKJC core potentials, after Huo and Kim (Chem. Phys. Lett. 319, 576). Ionisation from those cores is left out.", "on_G₀W₀'s_levels": "The same sum, on ωB97X-D3(BJ)'s orbitals in that basis, with their binding energies from PySCF's G₀W₀ (density-fitted, by analytic continuation), and with no level moved. Each estimates a band of the photoelectron spectrum, without spin–orbit coupling, though beyond about 20 eV a real band often breaks up into satellites. Levels that DFT puts deeper than 40 eV only keep DFT's energies, and are marked so. A level's make-up is Löwdin's, in the free atoms' orbitals. Each spin has levels of its own, which only roughly stand for the ion's multiplets.", "dipole_and_polarisability": "ωB97M-V without its VV10 term, in PySCF, with all electrons in x2c-TZVPPall and diffuse functions. The polarisability is the electronic part alone, from the dipole in small static fields."}, "checks_against_measurements": ["On 1 measured peak cross section of a transition metal's compound, BEB on Hartree–Fock's levels is off by 0.30 Å² (2.0%), but that is too few to judge. BEB on G₀W₀'s levels is off by 9.7%.", "The rates, and the cross sections away from the peak, aren't checked.", "On 23 measured first photoelectron bands of transition metals' compounds (mostly closed shells), G₀W₀ is off by a mean of 0.25 eV (2.6%) and at most 0.7 eV, which passes the limit of 5% that was set beforehand. Their deeper levels aren't checked.", "On 16 measured polarisabilities (of hydrides, halides, three metallocenes and OsO4), ωB97M-V is off by a mean of 0.31 Å³ (3.6%), which passes the limit of 6% that was set beforehand, as do its trends. It had no case like this one, so this counts as unchecked."], "doubts": ["Some of these results are doubtful; see the notes after them."], "vertical_ionisation_energy_eV": {"ωB97M-V": 7.74, "PBE0-D3(BJ)": 7.76, "r²SCAN-D4": 7.83, "B2GP-PLYP-D3(BJ)": 7.9, "CCSD(T)": 7.87}, "Hartree–Fock_orbitals_[binding_eV,kinetic_eV,electrons]": [[8.7, 29.9, 1, "moved to the ionisation energy"], [9.8, 30.1, 2], [10.6, 17.5, 2], [10.8, 24.3, 1], [11.5, 23.0, 1], [11.5, 49.7, 2], [11.9, 35.7, 1], [12.2, 31.7, 1], [12.4, 42.3, 2], [13.5, 33.4, 2], [14.2, 34.3, 2], [14.4, 28.5, 2], [14.5, 37.8, 2], [15.2, 26.8, 2], [15.6, 28.5, 2], [16.9, 26.6, 2], [17.3, 29.7, 2], [17.6, 33.6, 2], [20.5, 43.1, 2], [25.9, 34.8, 4], [26.1, 40.4, 1], [26.6, 14.8, 1], [26.7, 21.0, 1], [28.1, 45.6, 1], [31.6, 40.1, 1], [33.0, 48.9, 1], [46.9, 51.3, 2], [49.2, 48.8, 1], [53.8, 49.3, 3], [79.6, 33.1, 1], [84.3, 32.4, 1], [306.1, 435.9, 8], [424.2, 602.0, 2]], "BEB_cross_section_Å²": {"8 eV": 0.0321, "10 eV": 0.319, "12 eV": 1.2, "15 eV": 3.52, "20 eV": 8.14, "30 eV": 14.5, "50 eV": 19.6, "70 eV": 20.6, "100 eV": 20.0, "200 eV": 15.8, "500 eV": 9.21, "1000 eV": 5.58}, "its_peak": {"eV": 72, "Å²": 20.6}, "BEB_rate_coefficient_for_Maxwellian_electrons_m³_per_s": {"kT = 2 eV": {"value": 7e-16, "with_the_methods'_highest_and_lowest_ionisation_energies": [6.7e-16, 7e-16]}, "kT = 3 eV": {"value": 5e-15, "with_the_methods'_highest_and_lowest_ionisation_energies": [4.9e-15, 5e-15]}, "kT = 5 eV": {"value": 3e-14, "with_the_methods'_highest_and_lowest_ionisation_energies": [3e-14, 3e-14]}, "kT = 10 eV": {"value": 1.5e-13, "with_the_methods'_highest_and_lowest_ionisation_energies": [1.5e-13, 1.5e-13]}}, "on_G₀W₀'s_levels": {"G₀W₀_levels_[binding_eV,kinetic_eV,electrons,make-up]": [[8.0, 31.4, 1, "41% Mo 5s, 38% Mo 4d"], [8.9, 45.1, 2, "68% Mo 4d, 22% Br 4p"], [10.0, 28.7, 2, "60% Br 4p, 26% N 2p"], [10.1, 37.5, 2, "37% Mo 4d, 32% Br 4p"], [10.4, 28.0, 1, "62% Br 4p"], [10.5, 24.2, 1, "75% Br 4p"], [10.7, 34.3, 1, "31% Br 4p, 25% N 2p"], [11.1, 31.7, 2, "44% Br 4p, 24% Mo 4d"], [11.4, 32.0, 1, "46% Br 4p, 22% Mo 4d"], [12.7, 34.0, 4, "56% C 2p, 27% H 1s"], [13.2, 37.4, 2, "40% C 2p, 22% H 1s"], [13.5, 29.2, 2, "57% C 2p, 41% H 1s"], [14.3, 27.7, 4, "57% C 2p, 33% H 1s"], [15.6, 27.9, 4, "64% C 2p, 24% H 1s"], [15.9, 34.3, 2, "48% C 2p"], [18.1, 43.6, 2, "26% C 2p, 21% H 1s"], [22.7, 35.6, 4, "47% C 2s, 32% H 1s"], [23.0, 45.5, 2, "30% N 2s, 22% C 2s"], [23.1, 17.2, 2, "82% Br 4s"], [27.1, 43.6, 2, "45% C 2s, 24% N 2s"], [44.1, 50.9, 2, "100% Mo 4p", "DFT's"], [45.7, 49.0, 1, "94% Mo 4p", "DFT's"], [46.9, 49.9, 3, "98% Mo 4p", "DFT's"], [71.9, 33.2, 1, "97% Mo 4s", "DFT's"], [73.8, 33.0, 1, "97% Mo 4s", "DFT's"], [280.0, 435.5, 8, "99% C 1s", "DFT's"], [392.6, 601.3, 2, "100% N 1s", "DFT's"]], "BEB_cross_section_Å²": {"10 eV": 0.388, "12 eV": 1.8, "15 eV": 4.82, "20 eV": 10.3, "30 eV": 17.5, "50 eV": 22.9, "70 eV": 23.8, "100 eV": 22.8, "200 eV": 17.8, "500 eV": 10.3, "1000 eV": 6.22}, "its_peak": {"eV": 69, "Å²": 23.8}, "BEB_rate_coefficient_for_Maxwellian_electrons_m³_per_s": {"kT = 2 eV": 9.4e-16, "kT = 3 eV": 6.6e-15, "kT = 5 eV": 3.8e-14, "kT = 10 eV": 1.8e-13}, "agreement": "Its first level, at 8.02 eV, is 4% above ωB97M-V's vertical ionisation energy without its spin–orbit shift. Its peak is 15% above that on Hartree–Fock's levels, and its rate at kT = 3 eV is 32% above theirs."}, "in_ωB97M-V": {"dipole_moment_D": 3.56, "mean_polarisability_Å³": 19.6}, "atoms_in_ωB97X-D3(BJ)_Å": "Mo 0.000 0.000 0.000; C -0.437 3.988 0.059; C -0.923 2.857 -0.856; C -2.448 2.902 -1.013; C -0.231 2.926 -2.224; N -0.578 1.596 -0.227; H -0.688 4.968 -0.379; H -0.912 3.915 1.049; H 0.654 3.935 0.193; H -2.940 2.815 -0.032; H -2.795 2.074 -1.650; H -2.757 3.852 -1.477; H 0.861 2.860 -2.107; H -0.562 2.095 -2.865; H -0.471 3.874 -2.730; Br 1.039 -2.010 -0.979", "notes_on_the_results": {"doubts": ["In the reference determinant of CCSD(T), Mo(NtBu)Br⁺ at the neutral's structure is a mixture of spins (⟨S²⟩ is 2.17, against 2.00 for a pure triplet), which makes CCSD(T) and B2GP-PLYP-D3(BJ) less sure."]}, "run_times": ["ωB97X-D3(BJ) relaxations of a neutral species, with its vibrations, and its single points in four functionals and with spin–orbit coupling, and its ions at that structure, its Hartree–Fock orbitals and its dipole in small fields, in PySCF (16 atoms): 2,698 s on 8 vCPUs (AMD EPYC).", "ωB97X-D3(BJ) single points of a neutral and its cation, with the neutral's Hartree–Fock orbitals and G0W0 levels, in PySCF (16 atoms): 154 s on 8 vCPUs (AMD EPYC)."]}